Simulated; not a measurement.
{"formula": "Sc2CuSn6", "space_group": "Cmmm", "property": "Mössbauer parameters", "of": {"nucleus": "119Sn"}, "method": {"name": "r²SCAN", "program": "dft", "known_error": "In our tests its isomer shifts missed 27 measured ones by 0.12 mm/s on average, and its splittings were typically a quarter off, and too large for tin(II)."}, "notes": ["The parameters are for atoms at rest. Velocities are for the γ ray of 23.87 keV. The splitting has the sign of eQVzz, for the excited level's tabulated quadrupole moment Q of −132 mb (Stone, IAEA, INDC(NDS)-0833, 2021). A site's number counts its element's sites in the structure's order.", "The isomer shift is against CaSnO₃ or SnO₂, from the density at the nucleus by a straight line that is fitted to the measured shifts of 27 sites. How well it ranks similar crystals hasn't been tested.", "Spin–orbit coupling is left out, which can move the gradients at and beside Sn. In our tests it moved some heavy elements' by next to nothing, and Bi's in Bi₂Se₃ by over half.", "Where the asymmetry is near 1, the signs and Vzz's axis say little.", "The remaining notes are on the crystal's structure and ground state.", "r²SCAN puts grey tin, the reference for Sn, about 0.1 eV per atom too far below white tin, the metal (against the real difference in Mehl et al., arXiv:2010.07168). So a metal's formation energy can be about 0.1 eV too high for each Sn atom, as our fit to measured intermetallics also finds, with a wide scatter. That changes its energy above the hull only where elemental Sn is a competing phase."], "values": {"sites": {"Sn1": {"isomer_shift_mm_per_s": 2.19, "quadrupole_splitting_mm_per_s": -0.32, "Vzz_1e21_V_per_m2": 3.83, "asymmetry": 0.36, "Vzz_axis": "along c"}, "Sn2": {"isomer_shift_mm_per_s": 2.19, "quadrupole_splitting_mm_per_s": -0.3, "Vzz_1e21_V_per_m2": 3.3, "asymmetry": 0.75, "Vzz_axis": "along a"}, "Sn3": {"isomer_shift_mm_per_s": 2.14, "quadrupole_splitting_mm_per_s": -1.35, "Vzz_1e21_V_per_m2": 14.6, "asymmetry": 0.86, "Vzz_axis": "along b"}}, "mean_isomer_shift_mm_per_s": 2.17}, "structure": {"cell": {"a": 4.344, "b": 21.817, "c": 4.362}, "sites": [["Sc", "4i", 0, 0.1789, 0], ["Cu", "2c", 0.5, 0, 0.5], ["Sn", "4i", 0, 0.4253, 0], ["Sn", "4j", 0, 0.0752, 0.5], ["Sn", "4j", 0, 0.2954, 0.5]], "relaxed_in": "r²SCAN", "starting_structure": "a calculated one, made by putting other elements into a structure from the Materials Project or the Crystallography Open Database and relaxing it with the learned potential PET-OMat"}, "ground_state": {"method": "r²SCAN", "program": "dft", "energy_above_hull_meV_per_atom": 76, "magnetic_order": "none"}, "notes_on_the_results": {"notes": ["By Löwdin's projections, Sn1's valence shell holds 1.49 s and 2.71 p electrons, of which the p orbital along the axis of Vzz holds 0.87 electrons, and the two across it 0.92 each on average; Sn2's valence shell holds 1.49 s and 2.72 p electrons, of which the p orbital along the axis of Vzz holds 0.87 electrons, and the two across it 0.92 each on average; Sn3's valence shell holds 1.49 s and 2.90 p electrons, of which the p orbital along the axis of Vzz holds 0.82 electrons, and the two across it 1.04 each on average. These counts move charge from anions to cations, so they compare only between sites with like neighbours, and to about 0.03 electron. In our tests such counts followed large changes of a gradient, but not always those of about 10%. In a few test crystals an s electron was worth about +3.6 mm/s of shift, and a p electron −0.4."]}, "run_times": {"this_property": ["r²SCAN single point with electric field gradients, 2 runs (9 atoms): 17 s (900 k-points) and 27 s (1,980 k-points) on 16 vCPUs (AMD EPYC).", "r²SCAN single point (9 atoms, 480 k-points): 31 s on 4 vCPUs (AMD EPYC).", "Together these used 14 vCPU-minutes."]}}